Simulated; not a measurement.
{"formula": "MnFe2Pt", "space_group": "I4/mmm", "property": "electric field gradients and quadrupole couplings", "method": {"name": "r²SCAN", "program": "dft", "known_error": "These runs use the DFT code's usual PAW data, as the ground state did."}, "notes": ["The gradients are for atoms at rest. Vzz is the tensor's principal value of largest size. A coupling is the size of eQVzz/h, for the isotope's tabulated quadrupole moment Q (Stone, IAEA, INDC(NDS)-0833, 2021).", "Spin–orbit coupling is left out, which can move the gradients at and beside Pt. In our tests it moved some heavy elements' by next to nothing, and Bi's in Bi₂Se₃ by over half.", "We haven't compared a gradient at Pt with measurement, so the known error doesn't cover it.", "The gradients are those of the magnetic state, whose order, uneven filling of the orbitals or slight distortion can give a site a gradient or an asymmetry that the structure's symmetry forbids. Where it makes a site's atoms differ, the largest is given. An NQR line leaves out the hyperfine field of that order, which would split it.", "The remaining notes are on the crystal's structure and ground state.", "r²SCAN puts the magnetic metals Cr, Fe and Co too low in energy beside many of their compounds, so one that has been made can seem unstable, most of all where that element is among its competing phases.", "r²SCAN can give a metal moments that are too large, or that the real one lacks, and can choose the wrong order."], "caution": "Some of these results are doubtful; see the notes after them.", "structure": {"cell": {"a": 3.669, "c": 7.917}, "sites": [["Mn", "2a", 0, 0, 0], ["Fe", "4d", 0, 0.5, 0.25], ["Pt", "2b", 0, 0, 0.5]], "relaxed_in": "r²SCAN", "starting_structure": "a calculated one from the Alexandria database"}, "values": {"sites": {"Mn": {"Vzz_1e21_V_per_m2": 0.73, "asymmetry": 0.0, "isotope": "55Mn", "quadrupole_coupling_size_MHz": 5.79, "highest_NQR_line_MHz": 1.74}, "Fe": {"Vzz_1e21_V_per_m2": 4.65, "asymmetry": 0.0}, "Pt": {"Vzz_1e21_V_per_m2": -18.5, "asymmetry": 0.0, "Vzz_axis": "along c"}}}, "ground_state": {"method": "r²SCAN", "program": "dft", "energy_above_hull_meV_per_atom": 157, "magnetic_order": "ferrimagnetic"}, "notes_on_the_results": {"notes": ["By Löwdin's projections in the DFT code, Pt's d orbitals hold 9.07 electrons, and dxy + dx²−y² − (dxz + dyz)/2 − dz² is +0.02, with z along the axis of Vzz. These counts move charge from anions to cations, so they compare only between sites with like neighbours, and to about 0.03 electron. A positive imbalance makes Vzz more positive, but uneven p orbitals, which aren't counted, often outweigh it.", "The gradient at Pt is what is left of large parts that cancel.", "At Mn and Fe, a coarser mesh of k-points may change the gradient by up to a quarter, or by 0.04 × 10²¹ V/m² where it is small."]}, "run_times": {"this_property": ["r²SCAN single point with electric field gradients (4 atoms, 18,000 k-points, spin-polarised): 40 s on 16 vCPUs (Intel Xeon).", "r²SCAN single point with electric field gradients on a coarser k-mesh as a check (4 atoms, 7,776 k-points, spin-polarised): 76 s on 4 vCPUs (Intel Xeon).", "r²SCAN single point (4 atoms, 3,888 k-points, spin-polarised): 2.3 min on 4 vCPUs (Intel Xeon).", "Together these used 25 vCPU-minutes."]}}